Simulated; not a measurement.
{"formula": "Ag2BiAuCl6", "space_group": "P1", "property": "Mössbauer parameters", "of": {"nucleus": "197Au"}, "method": {"name": "r²SCAN+rVV10", "program": "dft", "known_error": "Those of linear gold(I) were 11 to 38% too small, and those of square-planar gold(III) up to 1.9 mm/s off, most of all where the measured one is near zero."}, "notes": ["Spin–orbit coupling is left out, which can move the gradients at and beside Bi and Au. In our tests it moved some heavy elements' by next to nothing, and Bi's in Bi₂Se₃ by over half.", "The remaining notes are on the crystal's structure and ground state.", "r²SCAN+rVV10 puts Cu's and Ag's filled d levels too high, so such a compound's gap is typically 1 to 2 eV too narrow, and can close.", "With spin–orbit coupling a gap in r²SCAN+rVV10 is usually too narrow, so it needn't be nearer the real one than the gap without."], "caution": "The crystal's structure or ground state is in some doubt; see the notes after the results.", "structure": {"cell": {"a": 6.761, "b": 7.157, "c": 7.021, "alpha": 105.54, "beta": 116.04, "gamma": 104.48}, "sites": [["Ag", "1a", 0, 0, 0], ["Ag", "1a", 0.2844, 0.5848, 0.8992], ["Bi", "1a", 0.959, 0.5077, 0.2731], ["Au", "1a", 0.4627, 0.0032, 0.2731], ["Cl", "1a", -0.0546, 0.2979, 0.8751], ["Cl", "1a", 0.1716, 0.2883, 0.4658], ["Cl", "1a", 0.4225, 0.8197, 0.4865], ["Cl", "1a", 0.4977, 0.1837, 0.0546], ["Cl", "1a", 0.7294, 0.7312, 0.0602], ["Cl", "1a", 0.9376, 0.6859, 0.6438]], "relaxed_in": "r²SCAN+rVV10", "starting_structure": "a calculated one from the Alexandria database"}, "values": {"sites": {"Au": {"isomer_shift_mm_per_s": null, "quadrupole_splitting_mm_per_s": -3.57, "Vzz_1e21_V_per_m2": -33.0, "asymmetry": 0.36, "Vzz_axis": "towards a neighbouring Cl"}}}, "ground_state": {"method": "r²SCAN+rVV10", "program": "dft", "energy_above_hull_meV_per_atom": 55, "magnetic_order": "none"}, "notes_on_the_results": {"notes": ["The parameters are for atoms at rest. Velocities are for the γ ray of 77.3 keV. The splitting has the sign of eQVzz, for the ground level's tabulated quadrupole moment Q of +547 mb (Stone, IAEA, INDC(NDS)-0833, 2021).", "At Au the isomer shift comes out as −0.18 mm/s.", "By Löwdin's projections in the DFT code, Au's d orbitals hold 9.68 electrons, and dxy + dx²−y² − (dxz + dyz)/2 − dz² is +0.25, with z along the axis of Vzz. These counts move charge from anions to cations, so they compare only between sites with like neighbours, and to about 0.03 electron. A positive imbalance makes Vzz more positive, but uneven p orbitals, which aren't counted, often outweigh it.", "The isomer shift is against a source in Pt, from the density at the nucleus by a straight line that is fitted to the measured shifts of 12 sites. It misses those by nearly a fifth of their range, so the shift isn't given as a value.", "The remaining notes are on the crystal's structure and ground state.", "The crystal's relaxation moved far from the starting structure."]}, "run_times": {"this_property": ["r²SCAN+rVV10 single point with electric field gradients (10 atoms, 150 k-points): 1.9 min on 4 vCPUs (Intel Xeon).", "r²SCAN+rVV10 single point (10 atoms, 150 k-points): 30 s on 16 vCPUs (Intel Xeon).", "Together these used 15 vCPU-minutes."]}}